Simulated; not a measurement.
{"material": "amorphous Al₀.₈Si₀.₂O₁.₆ on Si", "family": "amorphous insulators on silicon, germanium and other cubic channels", "design": {"channel": "Si", "host": "Al", "guest": "Si", "share": 0.2, "nitrogen": 0}, "what": "one periodic stack of amorphous Al₀.₈Si₀.₂O₁.₆ and Si(001), with two interfaces", "formula": "Al40O96Si98", "method": "A stack is periodic, with two abrupt interfaces on Si(001), and has no native oxide, interlayer, hydrogen or fixed charge. The insulator has just enough extra anions to take the electrons of the faces' cut bonds. The insulator was melted and quenched between the faces by the learned potential PET-MAD, with every mass set to 25 u, under restraints that keep the channel whole, its back bonds free of anions, the anions apart and the film unpolarised. Then r²SCAN relaxed it for up to about eight steps at one k-point, with the channel's inner planes held, and lined up the two sides by the potentials at their atoms. The insulator's edges are medians over 6 cells of the glass alone, which PET-MAD quenched and r²SCAN relaxed. They are from PBE0 with 1/ε∞ of exact exchange, in one snapshot of PET-MAD's zero-point and 300 K vibrations. The channel's edges are HSE06's at r²SCAN's lattice, with the valence edge raised as spin–orbit coupling raises r²SCAN's. The code is our DFT code, but for the channel's lattice and spin–orbit shift and the glass's ε∞, which are VASP's.", "check_against_measurements": {"summary": "This method failed its check, against internal photoemission from one group on 12 channels and photoemission from seven groups on silicon. Between channels, a change in the insulator's conduction edge over the channel's valence edge was 0.68 eV off (root mean square), where 0.5 was allowed and predicting no change gives 0.70. A change of insulator was 0.69 eV off for electrons, against 0.64, and 0.87 for holes, against 0.92. Without silica, both were about twice as far off as predicting no change. Against internal photoemission, the conduction edges of insulators other than silica lay 0.5 eV too low on silicon, on average, and 0.5 eV too high on germanium. Barriers for holes were 0.7 eV too high on average, and Al₂O₃'s and HfO₂'s on silicon 0.9 to 2.3 eV too high. Nine of the alloy channels weren't compared, SiGe among them. The channel's gap, which the barrier for electrons subtracts, is unchecked, as are the density, the permittivity and the bonds.", "properties": {}}, "caveats": ["The potential feels no long-range field, and it sets where the ions near the interface end up, and so the interface's dipole. Melting eight pairs again in r²SCAN moved their mean barriers by up to 0.7 eV, and the standard errors leave that out.", "A stack has a gap if r²SCAN gives it over 0.3 eV at its one k-point. The others are averaged in, and the mean is unsound if they are the majority.", "By our own rule, a cell is partly crystallised if its cations' strongest Bragg peak is over half a perfect crystal's. Glassy ones have 0.15 to 0.4 of it, and some lie between.", "The hybrid's gaps of these glasses can miss those of real films by about 2 eV either way. Silica's is 9.9 eV against a measured 8.9 (Afanas'ev and Stesmans, 2000)."], "why_null": "On silicon, melts by this potential put the conduction edges of Al₂O₃, AlN and ZrO₂ 0.9 to 1.7 eV below those from internal photoemission, so such melts' barriers are left null where the cations are mostly Al or mostly Zr.", "against_photoemission": "This very pair wasn't compared. In the check's Al₂O₃ on Si, the insulator's conduction edge over the channel's valence edge is 1.37 eV below the median of 4 series of measurements (whose values span 0.6 eV), and the barrier for holes is 1.87 eV above the median of 6 series of measurements (whose values span 1.0 eV). This design may miss by another amount.", "this_stack": {"electron_barrier_ev": null, "hole_barrier_ev": null, "r2scan_gap_at_one_k_point_ev": 1.243}, "mean_of_all_stacks": {"electron_barrier_ev": null, "hole_barrier_ev": null, "percent_with_a_gap": 90.0}, "partly_crystallised": false, "strongest_bragg_peak_of_the_cations": 0.192, "mean_atom_of_the_channel_faces": {"bonds_to_insulator_anions": 2.0, "bonds_to_insulator_cations": 0.0, "bonds_along_the_face": 0.0, "share_with_under_four_bonds": 0.0}, "largest_force_left_ev_angstrom": 0.037, "quench_ps": 14.1, "structure_from_learned_potential": {"lattice_angstrom": [[10.88, 0.0, 0.0], [0.0, 10.88, 0.0], [0.0, 0.0, 31.391]], "sites_fractional": [["Si", 0.0124, 0.0234, 0.4322], ["Si", 0.2205, 0.232, 0.4348], ["Si", 0.9815, 0.4712, 0.4359], ["Si", 0.2817, 0.7691, 0.4333], ["Si", 0.4897, 0.9764, 0.4377], ["Si", 0.7639, 0.2719, 0.433], ["Si", 0.5178, 0.5305, 0.4312], ["Si", 0.7268, 0.7314, 0.4313], ["Si", 0.1244, 0.3749, 0.3894], ["Si", 0.3784, 0.1259, 0.3962], ["Si", 0.1252, 0.8725, 0.394], ["Si", 0.3809, 0.6338, 0.386], ["Si", 0.6233, 0.3801, 0.3909], ["Si", 0.8696, 0.128, 0.3896], ["Si", 0.6224, 0.8751, 0.3891], ["Si", 0.878, 0.6226, 0.3935], ["Si", 0.9988, 0.2502, 0.346], ["Si", 0.2511, 0.0019, 0.3495], ["Si", 0.0015, 0.7491, 0.3491], ["Si", 0.2511, 0.502, 0.3471], ["Si", 0.4982, 0.2499, 0.3491], ["Si", 0.7492, 0.9996, 0.3469], ["Si", 0.5036, 0.7545, 0.3437], ["Si", 0.7521, 0.501, 0.3474], ["Si", 0.125, 0.125, 0.3033], ["Si", 0.375, 0.375, 0.3033], ["Si", 0.125, 0.625, 0.3033], ["Si", 0.375, 0.875, 0.3033], ["Si", 0.625, 0.125, 0.3033], ["Si", 0.875, 0.375, 0.3033], ["Si", 0.625, 0.625, 0.3033], ["Si", 0.875, 0.875, 0.3033], ["Si", 0.0, 0.0, 0.2599], ["Si", 0.25, 0.25, 0.2599], ["Si", 0.0, 0.5, 0.2599], ["Si", 0.25, 0.75, 0.2599], ["Si", 0.5, 0.0, 0.2599], ["Si", 0.75, 0.25, 0.2599], ["Si", 0.5, 0.5, 0.2599], ["Si", 0.75, 0.75, 0.2599], ["Si", 0.125, 0.375, 0.2166], ["Si", 0.375, 0.125, 0.2166], ["Si", 0.125, 0.875, 0.2166], ["Si", 0.375, 0.625, 0.2166], ["Si", 0.625, 0.375, 0.2166], ["Si", 0.875, 0.125, 0.2166], ["Si", 0.625, 0.875, 0.2166], ["Si", 0.875, 0.625, 0.2166], ["Si", 0.0, 0.25, 0.1733], ["Si", 0.25, 0.0, 0.1733], ["Si", 0.0, 0.75, 0.1733], ["Si", 0.25, 0.5, 0.1733], ["Si", 0.5, 0.25, 0.1733], ["Si", 0.75, 0.0, 0.1733], ["Si", 0.5, 0.75, 0.1733], ["Si", 0.75, 0.5, 0.1733], ["Si", 0.125, 0.125, 0.13], ["Si", 0.375, 0.375, 0.13], ["Si", 0.125, 0.625, 0.13], ["Si", 0.375, 0.875, 0.13], ["Si", 0.625, 0.125, 0.13], ["Si", 0.875, 0.375, 0.13], ["Si", 0.625, 0.625, 0.13], ["Si", 0.875, 0.875, 0.13], ["Si", 0.9972, 0.0074, 0.0862], ["Si", 0.2451, 0.2525, 0.0845], ["Si", 0.0045, 0.4973, 0.0853], ["Si", 0.2499, 0.7463, 0.087], ["Si", 0.5, 0.0033, 0.0865], ["Si", 0.7494, 0.2499, 0.0857], ["Si", 0.5014, 0.5005, 0.0875], ["Si", 0.7456, 0.7515, 0.088], ["Si", 0.1251, 0.3759, 0.0362], ["Si", 0.3773, 0.131, 0.0429], ["Si", 0.1238, 0.8765, 0.0467], ["Si", 0.3771, 0.6202, 0.0437], ["Si", 0.6243, 0.3781, 0.0438], ["Si", 0.8758, 0.133, 0.0394], ["Si", 0.6243, 0.8759, 0.0438], ["Si", 0.8696, 0.6234, 0.0473], ["Si", 0.9663, 0.2838, 0.9912], ["Si", 0.2713, 0.978, 0.0056], ["Si", 0.9703, 0.7727, 0.0085], ["Si", 0.2816, 0.4812, 0.9966], ["Si", 0.4859, 0.2739, 0.9991], ["Si", 0.7684, 0.9811, 0.0015], ["Si", 0.4785, 0.7675, 0.0021], ["Si", 0.7605, 0.4926, 0.0012], ["O", 0.0773, 0.2517, 0.6423], ["O", 0.0113, 0.713, 0.9633], ["O", 0.2394, 0.5158, 0.622], ["Si", 0.4625, 0.2678, 0.5789], ["O", 0.9453, 0.101, 0.596], ["Al", 0.9053, 0.0739, 0.5368], ["O", 0.3908, 0.6389, 0.7076], ["Al", 0.8554, 0.8657, 0.659], ["O", 0.6886, 0.4377, 0.6733], ["O", 0.7477, 0.1111, 0.551], ["Al", 0.1417, 0.6138, 0.8148], ["O", 0.4338, 0.4912, 0.4708], ["Al", 0.3818, 0.8394, 0.6326], ["O", 0.7859, 0.803, 0.4726], ["O", 0.491, 0.5289, 0.8967], ["O", 0.6264, 0.6284, 0.4469], ["O", 0.9774, 0.0122, 0.9225], ["Al", 0.062, 0.2212, 0.5852], ["O", 0.3849, 0.3768, 0.9812], ["O", 0.131, 0.8188, 0.9004], ["O", 0.4767, 0.2245, 0.7839], ["O", 0.9003, 0.7324, 0.8832], ["O", 0.5086, 0.732, 0.9529], ["O", 0.373, 0.8721, 0.9969], ["Al", 0.4232, 0.3791, 0.8859], ["Al", 0.8992, 0.5676, 0.8685], ["Al", 0.4575, 0.8268, 0.8121], ["Al", 0.2566, 0.2134, 0.8644], ["Al", 0.9536, 0.571, 0.7652], ["Al", 0.7653, 0.8437, 0.585], ["O", 0.3282, 0.0643, 0.8361], ["Si", 0.2986, 0.07, 0.6148], ["Si", 0.2492, 0.4532, 0.5769], ["Si", 0.8178, 0.3803, 0.6592], ["O", 0.1208, 0.5126, 0.7665], ["Si", 0.4655, 0.3714, 0.7843], ["O", 0.1183, 0.1222, 0.4437], ["Al", 0.108, 0.7811, 0.6715], ["Al", 0.6859, 0.0488, 0.8272], ["O", 0.0175, 0.6538, 0.6691], ["O", 0.8026, 0.2383, 0.6439], ["O", 0.7199, 0.0225, 0.9554], ["O", 0.5475, 0.9595, 0.8248], ["O", 0.6308, 0.1287, 0.8726], ["O", 0.5636, 0.4631, 0.7591], ["O", 0.2481, 0.6856, 0.4746], ["Si", 0.9985, 0.1469, 0.903], ["O", 0.9996, 0.2108, 0.5292], ["O", 0.7783, 0.1185, 0.7901], ["O", 0.6278, 0.7945, 0.5674], ["Al", 0.6441, 0.6109, 0.7784], ["Al", 0.0748, 0.8419, 0.7698], ["O", 0.6976, 0.5589, 0.9612], ["Al", 0.6088, 0.098, 0.9283], ["Al", 0.5896, 0.4456, 0.6294], ["Al", 0.355, 0.5935, 0.5034], ["O", 0.4915, 0.9841, 0.9125], ["O", 0.0064, 0.1046, 0.6953], ["O", 0.8853, 0.4637, 0.6247], ["O", 0.5655, 0.0162, 0.4789], ["Al", 0.0689, 0.0507, 0.6413], ["O", 0.6168, 0.5545, 0.5905], ["Al", 0.1331, 0.9707, 0.9184], ["Al", 0.509, 0.8239, 0.9077], ["O", 0.9822, 0.5596, 0.8217], ["Al", 0.0922, 0.3352, 0.5095], ["O", 0.7966, 0.571, 0.7548], ["O", 0.0303, 0.0051, 0.7829], ["O", 0.4332, 0.8864, 0.6839], ["O", 0.7631, 0.9657, 0.6245], ["O", 0.2536, 0.3657, 0.8906], ["Al", 0.4784, 0.7712, 0.7215], ["Al", 0.0777, 0.6207, 0.5218], ["O", 0.1377, 0.3547, 0.5651], ["O", 0.4951, 0.1907, 0.5376], ["O", 0.3975, 0.8603, 0.7606], ["O", 0.8328, 0.7424, 0.6219], ["O", 0.3808, 0.3906, 0.5673], ["O", 0.0143, 0.7464, 0.4936], ["Al", 0.337, 0.1444, 0.7888], ["O", 0.2302, 0.264, 0.807], ["Al", 0.7804, 0.1214, 0.6083], ["Al", 0.3049, 0.9422, 0.715], ["O", 0.0157, 0.9002, 0.6483], ["O", 0.2274, 0.5467, 0.536], ["Al", 0.6221, 0.1339, 0.5117], ["O", 0.3523, 0.4028, 0.7483], ["Al", 0.794, 0.7506, 0.7466], ["O", 0.4383, 0.4292, 0.8303], ["O", 0.4577, 0.7027, 0.62], ["O", 0.0432, 0.5735, 0.9], ["Al", 0.4609, 0.4944, 0.7141], ["Al", 0.9427, 0.6139, 0.6203], ["Al", 0.9066, 0.0666, 0.817], ["O", 0.502, 0.6621, 0.8056], ["O", 0.3804, 0.8757, 0.4482], ["O", 0.2389, 0.5483, 0.9531], ["O", 0.812, 0.866, 0.7104], ["O", 0.8648, 0.3931, 0.9854], ["O", 0.941, 0.1749, 0.8571], ["O", 0.2223, 0.2983, 0.4809], ["O", 0.2386, 0.03, 0.6626], ["O", 0.8724, 0.8988, 0.5451], ["Al", 0.4178, 0.6093, 0.8512], ["Al", 0.7713, 0.7989, 0.8547], ["O", 0.2213, 0.0169, 0.9599], ["Si", 0.9079, 0.8433, 0.4978], ["O", 0.2536, 0.5775, 0.8538], ["O", 0.9179, 0.3603, 0.7001], ["O", 0.5539, 0.2217, 0.9571], ["O", 0.0366, 0.483, 0.4871], ["Al", 0.4718, 0.0704, 0.8638], ["O", 0.3735, 0.1951, 0.6132], ["O", 0.9606, 0.7342, 0.7584], ["O", 0.5846, 0.3031, 0.6044], ["O", 0.6503, 0.7544, 0.8897], ["O", 0.1642, 0.0891, 0.592], ["O", 0.1124, 0.2643, 0.7322], ["O", 0.4165, 0.2198, 0.8819], ["O", 0.9928, 0.2514, 0.9402], ["O", 0.1541, 0.8702, 0.7205], ["O", 0.7097, 0.221, 0.4765], ["O", 0.9506, 0.9875, 0.4818], ["Al", 0.1015, 0.0914, 0.7414], ["O", 0.4111, 0.7754, 0.8651], ["O", 0.3732, 0.9557, 0.5967], ["O", 0.1477, 0.1214, 0.8898], ["O", 0.2522, 0.7531, 0.6489], ["O", 0.7504, 0.5273, 0.8747], ["O", 0.8123, 0.9505, 0.8443], ["O", 0.0123, 0.6249, 0.5708], ["Al", 0.1957, 0.3703, 0.7646], ["Al", 0.6442, 0.5934, 0.911], ["Si", 0.0256, 0.7249, 0.9133], ["O", 0.8695, 0.8735, 0.9938], ["Si", 0.0192, 0.2583, 0.6893], ["O", 0.4524, 0.4722, 0.6598], ["O", 0.1653, 0.7651, 0.805], ["O", 0.7373, 0.7391, 0.8038], ["O", 0.8779, 0.3657, 0.4451], ["Al", 0.1942, 0.5099, 0.9027], ["O", 0.4517, 0.664, 0.5375], ["Al", 0.3453, 0.6061, 0.6497], ["O", 0.6223, 0.7142, 0.7338], ["O", 0.2645, 0.0749, 0.7458], ["Si", 0.5454, 0.675, 0.576]]}, "structure_after_r2scan": {"lattice_angstrom": [[10.88, 0.0, 0.0], [0.0, 10.88, 0.0], [0.0, 0.0, 31.391]], "sites_fractional": [["Si", 0.0137, 0.0258, 0.4297], ["Si", 0.2211, 0.2314, 0.4334], ["Si", 0.9809, 0.4696, 0.4344], ["Si", 0.2781, 0.7682, 0.4335], ["Si", 0.4869, 0.9721, 0.4373], ["Si", 0.7667, 0.2707, 0.4323], ["Si", 0.5198, 0.5297, 0.43], ["Si", 0.726, 0.73, 0.4301], ["Si", 0.1245, 0.374, 0.3886], ["Si", 0.3788, 0.1242, 0.3963], ["Si", 0.1242, 0.8712, 0.3937], ["Si", 0.3789, 0.6327, 0.3866], ["Si", 0.6245, 0.3786, 0.3909], ["Si", 0.8693, 0.1284, 0.3883], ["Si", 0.621, 0.8741, 0.389], ["Si", 0.8781, 0.6223, 0.393], ["Si", 0.999, 0.2502, 0.3452], ["Si", 0.2512, 0.0014, 0.3493], ["Si", 0.0009, 0.7485, 0.3484], ["Si", 0.2509, 0.5018, 0.3466], ["Si", 0.4986, 0.2487, 0.3488], ["Si", 0.748, 0.9985, 0.3464], ["Si", 0.5019, 0.7531, 0.3437], ["Si", 0.7518, 0.5003, 0.3471], ["Si", 0.125, 0.125, 0.3033], ["Si", 0.375, 0.375, 0.3033], ["Si", 0.125, 0.625, 0.3033], ["Si", 0.375, 0.875, 0.3033], ["Si", 0.625, 0.125, 0.3033], ["Si", 0.875, 0.375, 0.3033], ["Si", 0.625, 0.625, 0.3033], ["Si", 0.875, 0.875, 0.3033], ["Si", 0.0, 0.0, 0.2599], ["Si", 0.25, 0.25, 0.2599], ["Si", 0.0, 0.5, 0.2599], ["Si", 0.25, 0.75, 0.2599], ["Si", 0.5, 0.0, 0.2599], ["Si", 0.75, 0.25, 0.2599], ["Si", 0.5, 0.5, 0.2599], ["Si", 0.75, 0.75, 0.2599], ["Si", 0.125, 0.375, 0.2166], ["Si", 0.375, 0.125, 0.2166], ["Si", 0.125, 0.875, 0.2166], ["Si", 0.375, 0.625, 0.2166], ["Si", 0.625, 0.375, 0.2166], ["Si", 0.875, 0.125, 0.2166], ["Si", 0.625, 0.875, 0.2166], ["Si", 0.875, 0.625, 0.2166], ["Si", 0.0, 0.25, 0.1733], ["Si", 0.25, 0.0, 0.1733], ["Si", 0.0, 0.75, 0.1733], ["Si", 0.25, 0.5, 0.1733], ["Si", 0.5, 0.25, 0.1733], ["Si", 0.75, 0.0, 0.1733], ["Si", 0.5, 0.75, 0.1733], ["Si", 0.75, 0.5, 0.1733], ["Si", 0.125, 0.125, 0.13], ["Si", 0.375, 0.375, 0.13], ["Si", 0.125, 0.625, 0.13], ["Si", 0.375, 0.875, 0.13], ["Si", 0.625, 0.125, 0.13], ["Si", 0.875, 0.375, 0.13], ["Si", 0.625, 0.625, 0.13], ["Si", 0.875, 0.875, 0.13], ["Si", 0.999, 0.0053, 0.0861], ["Si", 0.2464, 0.2513, 0.0845], ["Si", 0.0049, 0.4963, 0.0852], ["Si", 0.2513, 0.7449, 0.0869], ["Si", 0.5011, 0.0015, 0.0865], ["Si", 0.751, 0.2486, 0.0856], ["Si", 0.5027, 0.4988, 0.0871], ["Si", 0.7472, 0.7498, 0.0878], ["Si", 0.1258, 0.3745, 0.0359], ["Si", 0.3775, 0.1281, 0.0428], ["Si", 0.1244, 0.8733, 0.0462], ["Si", 0.3787, 0.6193, 0.0431], ["Si", 0.6252, 0.3749, 0.0431], ["Si", 0.8775, 0.1306, 0.0392], ["Si", 0.6251, 0.8737, 0.0436], ["Si", 0.8699, 0.6207, 0.0464], ["Si", 0.9687, 0.2803, 0.9915], ["Si", 0.2725, 0.9747, 0.0057], ["Si", 0.9707, 0.7706, 0.0081], ["Si", 0.2835, 0.479, 0.9969], ["Si", 0.4862, 0.2698, 0.999], ["Si", 0.7697, 0.9787, 0.0018], ["Si", 0.4803, 0.7663, 0.0016], ["Si", 0.7624, 0.4877, 0.0006], ["O", 0.0849, 0.243, 0.6397], ["O", 0.0121, 0.71, 0.9626], ["O", 0.2451, 0.5131, 0.6205], ["Si", 0.468, 0.2657, 0.5779], ["O", 0.9527, 0.097, 0.5928], ["Al", 0.9083, 0.0744, 0.5327], ["O", 0.3965, 0.6389, 0.705], ["Al", 0.8643, 0.8605, 0.6559], ["O", 0.7034, 0.4426, 0.6678], ["O", 0.7513, 0.1074, 0.5493], ["Al", 0.1483, 0.612, 0.8138], ["O", 0.4376, 0.4887, 0.4702], ["Al", 0.3899, 0.8384, 0.6297], ["O", 0.7835, 0.8024, 0.4719], ["O", 0.4974, 0.5271, 0.8941], ["O", 0.6262, 0.6282, 0.4468], ["O", 0.9843, 0.0077, 0.9196], ["Al", 0.0674, 0.2177, 0.5816], ["O", 0.3852, 0.3732, 0.9818], ["O", 0.1383, 0.8136, 0.9], ["O", 0.4822, 0.2239, 0.7802], ["O", 0.9072, 0.7299, 0.8819], ["O", 0.5134, 0.7311, 0.9522], ["O", 0.3752, 0.8708, 0.9949], ["Al", 0.4294, 0.3779, 0.8832], ["Al", 0.9058, 0.5647, 0.8682], ["Al", 0.4652, 0.8268, 0.8101], ["Al", 0.264, 0.2106, 0.8622], ["Al", 0.9588, 0.5693, 0.7649], ["Al", 0.7718, 0.8435, 0.5821], ["O", 0.3359, 0.0621, 0.8337], ["Si", 0.3051, 0.0687, 0.6124], ["Si", 0.2536, 0.4502, 0.5751], ["Si", 0.8306, 0.3817, 0.6537], ["O", 0.1247, 0.5093, 0.7656], ["Si", 0.4701, 0.3705, 0.7813], ["O", 0.1189, 0.1223, 0.4437], ["Al", 0.1159, 0.7808, 0.6682], ["Al", 0.6952, 0.0481, 0.8264], ["O", 0.0242, 0.6552, 0.6648], ["O", 0.8126, 0.239, 0.6393], ["O", 0.721, 0.0208, 0.9557], ["O", 0.5559, 0.9598, 0.8223], ["O", 0.6385, 0.1247, 0.8719], ["O", 0.568, 0.4625, 0.7561], ["O", 0.2428, 0.6838, 0.4759], ["Si", 0.0078, 0.1444, 0.9023], ["O", 0.0025, 0.2119, 0.5268], ["O", 0.7881, 0.1191, 0.7899], ["O", 0.633, 0.7951, 0.5656], ["Al", 0.6501, 0.6102, 0.7763], ["Al", 0.0835, 0.8388, 0.7673], ["O", 0.7004, 0.5533, 0.9601], ["Al", 0.6116, 0.0961, 0.9279], ["Al", 0.5976, 0.4466, 0.6261], ["Al", 0.3592, 0.5911, 0.5019], ["O", 0.4959, 0.9818, 0.9105], ["O", 0.0106, 0.1024, 0.6934], ["O", 0.9016, 0.4632, 0.6193], ["O", 0.5633, 0.0115, 0.4787], ["Al", 0.0748, 0.0511, 0.6382], ["O", 0.6212, 0.5532, 0.5862], ["Al", 0.1401, 0.9664, 0.9175], ["Al", 0.5143, 0.8217, 0.9069], ["O", 0.9883, 0.5604, 0.8211], ["Al", 0.095, 0.3384, 0.5072], ["O", 0.8027, 0.5695, 0.7533], ["O", 0.0381, 0.0021, 0.7807], ["O", 0.4397, 0.8844, 0.6814], ["O", 0.7706, 0.963, 0.6227], ["O", 0.2604, 0.3634, 0.8883], ["Al", 0.4853, 0.7701, 0.7192], ["Al", 0.0937, 0.6287, 0.5159], ["O", 0.1422, 0.3526, 0.5634], ["O", 0.499, 0.1863, 0.5371], ["O", 0.4062, 0.8596, 0.7585], ["O", 0.8419, 0.7403, 0.6176], ["O", 0.3859, 0.3877, 0.5665], ["O", 0.0157, 0.7498, 0.4892], ["Al", 0.3445, 0.141, 0.7862], ["O", 0.2368, 0.2607, 0.8044], ["Al", 0.7891, 0.1177, 0.6056], ["Al", 0.3112, 0.9409, 0.7119], ["O", 0.0234, 0.9002, 0.6457], ["O", 0.2349, 0.5417, 0.5344], ["Al", 0.6242, 0.1289, 0.5101], ["O", 0.3559, 0.403, 0.7457], ["Al", 0.8007, 0.7483, 0.7447], ["O", 0.4441, 0.4287, 0.8274], ["O", 0.4648, 0.7012, 0.6174], ["O", 0.0495, 0.5699, 0.8993], ["Al", 0.4642, 0.494, 0.7116], ["Al", 0.9564, 0.6153, 0.6147], ["Al", 0.9162, 0.0644, 0.8162], ["O", 0.5079, 0.6611, 0.8034], ["O", 0.378, 0.8717, 0.4496], ["O", 0.244, 0.5446, 0.9524], ["O", 0.8215, 0.8594, 0.7073], ["O", 0.8658, 0.3879, 0.9838], ["O", 0.9527, 0.1736, 0.8558], ["O", 0.2257, 0.2983, 0.4797], ["O", 0.2447, 0.0274, 0.6599], ["O", 0.8772, 0.8985, 0.5425], ["Al", 0.4245, 0.609, 0.8492], ["Al", 0.7777, 0.7961, 0.8535], ["O", 0.2221, 0.0151, 0.9599], ["Si", 0.9082, 0.8442, 0.4947], ["O", 0.2601, 0.5762, 0.8528], ["O", 0.9271, 0.3602, 0.6954], ["O", 0.5506, 0.2184, 0.9558], ["O", 0.0423, 0.486, 0.4847], ["Al", 0.4793, 0.0683, 0.8619], ["O", 0.3803, 0.1937, 0.6129], ["O", 0.9676, 0.7316, 0.7571], ["O", 0.5901, 0.3022, 0.603], ["O", 0.6561, 0.7523, 0.8884], ["O", 0.1723, 0.0873, 0.5889], ["O", 0.1181, 0.2619, 0.7298], ["O", 0.4251, 0.2197, 0.8777], ["O", 0.9999, 0.2457, 0.9404], ["O", 0.1618, 0.8664, 0.7177], ["O", 0.7132, 0.2145, 0.4753], ["O", 0.9484, 0.9894, 0.4791], ["Al", 0.1075, 0.0893, 0.739], ["O", 0.4193, 0.7747, 0.863], ["O", 0.3815, 0.9555, 0.5944], ["O", 0.1577, 0.1189, 0.8891], ["O", 0.2598, 0.7525, 0.6457], ["O", 0.7565, 0.5264, 0.8734], ["O", 0.8209, 0.9475, 0.8428], ["O", 0.0285, 0.632, 0.566], ["Al", 0.2004, 0.3677, 0.7624], ["Al", 0.6501, 0.591, 0.91], ["Si", 0.0311, 0.7216, 0.9129], ["O", 0.8709, 0.8716, 0.9926], ["Si", 0.0256, 0.2549, 0.6864], ["O", 0.4615, 0.4728, 0.6573], ["O", 0.1748, 0.7619, 0.8022], ["O", 0.7438, 0.7386, 0.8021], ["O", 0.8791, 0.3646, 0.4466], ["Al", 0.2011, 0.5069, 0.902], ["O", 0.4537, 0.668, 0.5353], ["Al", 0.3521, 0.6055, 0.6467], ["O", 0.6291, 0.7135, 0.7317], ["O", 0.2704, 0.0722, 0.7432], ["Si", 0.5505, 0.6752, 0.5728]]}, "definitions": "The barrier for holes is the channel's valence edge less the insulator's, and that for electrons is the insulator's conduction edge less the channel's. By our own rule, the glass's valence edge passes over one filled level for every 20 anions, which in oxides usually puts it 0.2 to 0.7 eV under the highest, and with nitrogen can put it further. Its conduction edge passes over up to as many empty levels that are spread over fewer than ten atoms.", "run_times": ["r²SCAN and HSE06 on the channel's crystal in our DFT code (8 atoms): 26 s on 16 vCPUs (Intel Xeon).", "melt, quench and vibrations of the glass with PET-MAD, 6 runs (117 atoms): 1,820 to 1,961 s each on 4 vCPUs (AMD EPYC).", "r²SCAN relaxation of the glass in our DFT code, 6 runs (117 atoms): 81 to 266 s each on 16 vCPUs (AMD EPYC).", "levels of the glass in our DFT code, once with HSE06 and twice with dielectric-dependent PBE0, 6 runs (117 atoms): 115 to 319 s each on 16 vCPUs (AMD EPYC).", "melt and quench of the insulator on the channel with PET-MAD, 10 runs (234 atoms): 831 to 1,575 s each on 16 vCPUs (AMD EPYC, Intel Xeon).", "r²SCAN relaxation of the stack in our DFT code, 10 runs (234 atoms): 92 to 159 s each on 16 vCPUs (AMD EPYC, Intel Xeon)."]}